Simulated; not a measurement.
{"formula": "KBaB5O9", "space_group": "P2_1/c", "property": "relaxed structure and ground state", "method": {"name": "revPBE", "program": "dft", "in_general": "The crystal is relaxed with density functional theory in a plane-wave PAW code, using revPBE, a GGA functional, with spin. DFT starts from a learned potential's guess (PET-MAD or PET-OMat) where that lies near the starting structure, and from the starting structure too where the guess goes far. A few collinear magnetic orders are tried wherever a moment survives, and the relaxation keeps the starting symmetry unless such an order lowers it. All this is at 0 K, for perfectly ordered crystals, without zero-point energy, spin–orbit coupling, a Hubbard U or long-range dispersion forces."}, "structure": {"cell": {"a": 6.801, "b": 14.902, "c": 8.833, "beta": 104.17}, "sites": [["K", "4e", 0.0283, 0.0846, 0.3244], ["Ba", "4e", 0.4142, 0.7348, 0.4616], ["B", "4e", 0.0421, 0.16, 0.8473], ["B", "4e", 0.082, 0.2385, 0.6028], ["B", "4e", 0.2971, 0.5661, 0.7249], ["B", "4e", 0.3301, 0.116, 0.7267], ["B", "4e", 0.4287, 0.5465, 0.1955], ["O", "4e", 0.0027, 0.1965, -0.0055], ["O", "4e", 0.0193, 0.7302, 0.7793], ["O", "4e", 0.0935, 0.5803, 0.6966], ["O", "4e", 0.2438, 0.1833, 0.5954], ["O", "4e", 0.2552, 0.1363, 0.8638], ["O", "4e", 0.2883, 0.0245, 0.6653], ["O", "4e", 0.3754, 0.6336, 0.1792], ["O", "4e", 0.3628, 0.0222, 0.253], ["O", "4e", 0.4402, 0.6343, 0.7311]], "relaxed_in": "revPBE", "starting_structure": "a measured one from the Crystallography Open Database", "before_relaxation": {"space_group": "P2_1/c", "cell": {"a": 6.668, "b": 14.511, "c": 8.419, "beta": 105.09}, "sites": [["K", "4e", 0.0321, 0.0855, 0.3367], ["Ba", "4e", 0.4094, 0.7298, 0.4426], ["B", "4e", 0.044, 0.1542, 0.8642], ["B", "4e", 0.084, 0.2439, 0.6209], ["B", "4e", 0.295, 0.5611, 0.7278], ["B", "4e", 0.335, 0.1143, 0.7321], ["B", "4e", 0.42, 0.5474, 0.1748], ["O", "4e", 0.0111, 0.1848, 0.0195], ["O", "4e", 0.0153, 0.7304, 0.7581], ["O", "4e", 0.0897, 0.5746, 0.6933], ["O", "4e", 0.2464, 0.1877, 0.6057], ["O", "4e", 0.2609, 0.1304, 0.878], ["O", "4e", 0.2828, 0.0259, 0.6571], ["O", "4e", 0.362, 0.6354, 0.1487], ["O", "4e", 0.3672, 0.0254, 0.271], ["O", "4e", 0.4356, 0.6317, 0.7207]]}}, "values": {"volume_Å3_per_atom": 13.56, "density_g_per_cm3": 2.87, "formation_energy_eV_per_atom": -2.434, "band_gap_eV": 5.05, "least_direct_gap_eV": 5.08, "magnetic_order": "none"}, "measured": ["Measured at an unlisted temperature: a = 6.668 Å, b = 14.511 Å, c = 8.419 Å and β = 105.09° (Mutailipu et al., Inorganic Chemistry, 2016; COD 4348978). The relaxed volume is 10.4% larger. In the measured cell, the relaxed fractional coordinates put every atom within 0.27 Å of its measured place."], "notes_on_the_results": {"notes": ["Relaxed KBaB₅O₉: space group P2_1/c, 64 atoms in the primitive cell, 13.56 Å³ per atom, 2.87 g/cm³", "Neighbours: K has 8 O at 2.67 to 3.32 Å [1 more O at 3.61 Å]. Ba has 8 O at 2.78 to 3.01 Å [distorted BaO₈ hexagonal bipyramid]. B1 and B4 have 4 O at 1.46 to 1.54 Å. B2, B3 and B5 have 3 O at 1.35 to 1.43 Å. O1 has 2 B at 1.38 and 1.49 Å (138° apart), 1 Ba at 3.01 Å and 1 K at 3.32 Å. O2 and O4 have 2 B at 1.39 to 1.54 Å (121° apart), 1 Ba at 2.78 to 2.82 Å and 1 K at 2.88 to 2.90 Å. O3 and O8 have 2 B at 1.36 to 1.50 Å (123 to 135° apart) and 1 K at 2.67 to 2.79 Å. O5 has 2 B at 1.46 Å (120° apart) and 1 Ba at 2.81 Å. O6 has 2 B at 1.41 and 1.47 Å (125° apart) and 2 K at 2.72 and 3.22 Å. O7 has 1 B at 1.35 Å, 2 Ba at 2.80 and 2.87 Å and 1 K at 2.83 Å. O9 has 2 B at 1.40 and 1.54 Å (122° apart) and 2 Ba at 2.78 and 2.86 Å. The shortest K–B distance is 3.12 Å and Ba–B 3.31 Å.", "Formation energy: −2.434 eV per atom, from bcc K (space group Im-3m), bcc Ba (space group Im-3m), α-rhombohedral B (space group R-3m) and O₂ molecules.", "Magnetism: no moments survive from a start with parallel spins.", "Band gap (revPBE): 5.05 eV, indirect, from the zone-boundary point k = (0.5, 0, 0) to Γ. The least direct gap is 5.08 eV, at Γ. Here k is in the reciprocal axes of the conventional cell."]}, "run_times": {"this_calculation": ["The learned potential PET-MAD, first guess at the structure, which DFT may not use (64 atoms): 30 s on 4 vCPUs (AMD EPYC).", "revPBE single point, 2 runs (64 atoms): 14 s (12 k-points, spin-polarised) and 57 s (48 k-points) on 16 vCPUs.", "revPBE relaxation (64 atoms, 12 k-points, 7 steps): 17 s on 16 vCPUs (AMD EPYC).", "revPBE single point with band energies, 2 runs (64 atoms, 12 k-points): 19 s (bands at 25 k-points) and 28 s (bands at 47 k-points) on 16 vCPUs (AMD EPYC).", "Together these used 38 vCPU-minutes."]}}